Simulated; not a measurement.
{"material": "amorphous Ta₇₄Hf₂₆ oxide", "family": "amorphous high-κ oxides", "design": {"base": "Ta", "second": "Hf", "second_percent": 26, "third": null, "third_percent": 0, "fourth": null, "fourth_percent": 0, "nitrogen": 0}, "nominal_atomic_percent": {"Hf": 7.72, "O": 70.33, "Ta": 21.96}, "method": "One cell of this glass, which learned potentials quenched from the melt and DFT then relaxed. One cell's values scatter about the glass's. Springs kept the hot anions from pairing. So fast a quench leaves more disorder than a real glass has, and the composition may really crystallise or unmix. VASP then calculated the cells in r²SCAN+rVV10 at one k-point, without spin. A cell counts as relaxed if no force is over 0.15 eV/Å. A learned potential proposes how the ions follow a strain or a field, and directions in which it slides are pinned. That can leave one cell's modulus a fifth too high. The moduli are Voigt's averages, an upper bound. Neighbours are counted within 1.32 times the cation's usual distance to its three nearest anions, and their means are over the cations. The mean bond length averages each kind of bond's median. The formation energy is from the elements' crystals and molecules, whose runs had their own cutoff and k-meshes, with no correction. The electrons' responses are plain r²SCAN's. The spectrum is of independent electrons on a finer mesh, with the empty bands raised by HSE06's shift. Tauc's line is fitted where α is 30,000 to 200,000 per cm, and no gap is given where it ends well below the cells' lowest transitions. The index is at 633 nm, from ε∞ in a finite field, with that spectrum's dispersion.", "check_against_measurements": {"summary": "Against measurements on dense films and bulk glasses of oxides and oxynitrides, this method's mean error, and its root-mean-square error in a change, were: density 1% low and 5% (45 cases); Young's modulus 18% low and 21% (29 cases); index 1% high and 3% (34 cases); dielectric constant κ 3% low and 37% (76 cases); Tauc gap 13% low and 23% (31 cases, and 1 with no value). Over amorphous materials of all sorts, they were 1% high and 2% for 50 bond lengths, and 1% high and 13% for 53 coordination numbers. No formation energy or thermal conductivity was compared.", "properties": {"density": {"bar": "met", "least_change_taken_as_resolved": "12%"}, "Young's modulus": {"bar": "missed, with an error in a change of 21% (23% among films), against a bar of 11% and 64% for predicting no change", "least_change_taken_as_resolved": "26%"}, "refractive index": {"bar": "missed, with an error in a change of 4.1% among films, against a bar of 3.5% and 19% for predicting no change", "least_change_taken_as_resolved": "7%"}, "dielectric constant κ": {"bar": "missed, with an error in a change of 37% (45% among films), against a bar of 15% and 90% for predicting no change", "least_change_taken_as_resolved": "57%"}, "Tauc gap": {"bar": "missed, with an error in a change of 23%, against a bar of 9% and 39% for predicting no change", "least_change_taken_as_resolved": "26%"}, "mean bond length": {"bar": "missed, with an error in a change of 2.7% among films, against a bar of 2% and 22% for predicting no change", "least_change_taken_as_resolved": "4%"}, "mean coordination number": {"bar": "missed, with an error in a change of 13% (15% among films), against a bar of 10% and 69% for predicting no change", "least_change_taken_as_resolved": "17%"}}}, "atoms_in_the_cell": {"Hf": 7, "O": 69, "Ta": 22}, "density_g_per_cm3": 7.848, "youngs_modulus_gpa": 99.018, "mean_coordination": 5.655, "mean_bond_length_angstrom": 1.991, "formation_energy_ev_per_atom": -3.181, "static_dielectric_constant": 17.135, "refractive_index": 2.091, "tauc_gap_ev": 4.76, "bulk_modulus_gpa": 72.898, "shear_modulus_gpa": 38.873, "electronic_dielectric_constant": 4.207, "hse06_gap_between_levels_at_gamma_ev": 4.653, "failures": [], "structure_from_the_learned_potential": {"cubic_cell_side_angstrom": 11.056, "positions_angstrom": {"Hf": [[10.027, 10.641, 5.412], [9.374, 4.923, 4.492], [10.591, 5.602, 10.271], [0.71, 4.43, 2.038], [2.857, 9.794, 1.656], [0.304, 0.503, 8.729], [8.265, 3.714, 0.111]], "O": [[7.835, 5.68, 3.204], [7.445, 10.779, 2.719], [5.006, 3.907, 2.227], [1.157, 5.889, 0.488], [5.849, 4.719, 7.979], [2.912, 8.293, 5.567], [9.726, 4.209, 6.385], [0.545, 9.61, 9.584], [4.016, 1.108, 2.274], [3.494, 4.986, 9.245], [5.501, 4.192, 5.082], [6.025, 7.133, 9.467], [9.723, 1.431, 2.478], [10.362, 5.948, 2.808], [2.353, 8.053, 8.17], [0.567, 6.791, 4.922], [8.634, 5.821, 0.407], [4.319, 6.04, 0.295], [10.044, 7.471, 9.881], [5.218, 10.082, 4.913], [2.712, 1.159, 4.857], [1.654, 2.729, 1.443], [3.838, 3.158, 7.42], [2.727, 11.035, 10.999], [10.754, 10.284, 7.185], [10.321, 3.994, 0.631], [8.66, 9.142, 5.22], [9.377, 10.644, 9.129], [2.695, 8.417, 0.024], [8.409, 0.76, 5.063], [8.286, 2.119, 9.878], [6.4, 4.269, 10.695], [1.891, 2.528, 9.4], [0.024, 1.209, 4.936], [5.174, 1.53, 5.813], [2.876, 3.647, 4.426], [6.0, 1.676, 3.429], [4.941, 9.865, 1.402], [4.198, 2.481, 0.013], [6.404, 0.702, 0.288], [7.342, 2.707, 7.207], [0.682, 4.936, 8.849], [0.177, 9.47, 4.34], [1.297, 3.013, 6.748], [3.278, 10.004, 3.586], [8.387, 3.291, 4.119], [2.588, 5.339, 2.474], [8.215, 8.466, 7.861], [0.877, 10.53, 1.819], [1.497, 8.037, 2.237], [2.322, 5.567, 6.798], [7.131, 9.421, 10.392], [0.234, 3.784, 3.922], [5.877, 8.239, 6.949], [4.145, 6.416, 4.446], [10.982, 7.685, 7.307], [2.209, 11.048, 8.329], [10.214, 1.914, 7.9], [9.062, 4.509, 9.271], [8.393, 6.334, 5.643], [3.898, 7.855, 2.406], [4.476, 9.505, 9.15], [0.189, 1.169, 10.731], [6.722, 10.863, 8.397], [8.897, 10.609, 0.562], [6.242, 7.876, 4.37], [7.001, 7.993, 1.605], [9.577, 8.313, 2.429], [7.425, 2.652, 1.603]], "Ta": [[2.445, 1.86, 11.046], [4.17, 4.713, 3.754], [6.741, 9.873, 1.26], [10.459, 0.345, 1.166], [6.173, 8.911, 8.683], [2.883, 6.754, 1.117], [7.749, 0.277, 9.865], [2.255, 4.094, 8.131], [5.335, 5.402, 9.646], [5.45, 2.193, 1.5], [8.425, 6.841, 1.954], [7.454, 7.91, 5.811], [4.429, 0.607, 4.281], [5.532, 3.2, 6.65], [2.549, 9.488, 9.329], [10.004, 8.74, 8.521], [1.653, 7.248, 6.51], [0.111, 7.892, 3.412], [7.993, 1.566, 3.478], [9.02, 3.295, 7.791], [4.34, 8.392, 4.266], [1.34, 2.49, 5.01]]}}, "structure_relaxed_by_dft": {"cubic_cell_side_angstrom": 11.026, "positions_angstrom": {"Hf": [[9.996, 10.621, 5.408], [9.377, 4.942, 4.51], [10.557, 5.607, 10.248], [0.72, 4.444, 2.037], [2.88, 9.777, 1.654], [0.303, 0.513, 8.703], [8.259, 3.706, 0.124]], "O": [[7.829, 5.686, 3.235], [7.475, 10.746, 2.708], [5.011, 3.903, 2.219], [1.158, 5.892, 0.489], [5.856, 4.681, 7.971], [2.85, 8.264, 5.53], [9.698, 4.21, 6.391], [0.525, 9.582, 9.565], [3.976, 1.109, 2.239], [3.494, 4.974, 9.217], [5.528, 4.176, 5.073], [6.022, 7.105, 9.412], [9.715, 1.395, 2.469], [10.331, 5.963, 2.779], [2.319, 8.01, 8.154], [0.463, 6.755, 4.936], [8.607, 5.797, 0.411], [4.325, 6.03, 0.298], [9.972, 7.477, 9.896], [5.22, 10.052, 4.904], [2.679, 1.139, 4.829], [1.651, 2.733, 1.475], [3.826, 3.133, 7.411], [2.731, 10.994, 10.952], [10.725, 10.25, 7.175], [10.302, 3.999, 0.639], [8.707, 9.061, 5.149], [9.333, 10.63, 9.092], [2.689, 8.404, 0.03], [8.361, 0.751, 5.064], [8.248, 2.137, 9.822], [6.382, 4.229, 10.697], [1.87, 2.53, 9.398], [11.025, 1.221, 4.91], [5.149, 1.514, 5.786], [2.888, 3.628, 4.431], [5.981, 1.654, 3.396], [4.954, 9.848, 1.42], [4.18, 2.493, 11.019], [6.367, 0.729, 0.275], [7.326, 2.654, 7.179], [0.68, 4.949, 8.821], [0.228, 9.491, 4.345], [1.283, 2.966, 6.753], [3.273, 9.967, 3.586], [8.426, 3.29, 4.1], [2.597, 5.328, 2.485], [8.156, 8.47, 7.812], [0.885, 10.469, 1.808], [1.524, 8.002, 2.266], [2.308, 5.528, 6.754], [7.071, 9.413, 10.33], [0.244, 3.817, 3.925], [5.811, 8.193, 6.878], [4.161, 6.397, 4.465], [10.924, 7.656, 7.319], [2.2, 11.022, 8.302], [10.179, 1.903, 7.863], [9.043, 4.507, 9.265], [8.329, 6.29, 5.684], [3.915, 7.831, 2.407], [4.451, 9.452, 9.095], [0.184, 1.152, 10.721], [6.675, 10.839, 8.326], [8.809, 10.593, 0.529], [6.255, 7.862, 4.316], [7.011, 7.967, 1.587], [9.585, 8.34, 2.384], [7.427, 2.636, 1.613]], "Ta": [[2.429, 1.851, 0.018], [4.187, 4.698, 3.752], [6.763, 9.837, 1.253], [10.416, 0.289, 1.157], [6.155, 8.877, 8.607], [2.88, 6.739, 1.129], [7.695, 0.296, 9.801], [2.243, 4.074, 8.111], [5.33, 5.38, 9.638], [5.445, 2.184, 1.47], [8.442, 6.818, 1.962], [7.441, 7.893, 5.784], [4.408, 0.603, 4.261], [5.524, 3.178, 6.641], [2.538, 9.461, 9.308], [9.961, 8.733, 8.517], [1.623, 7.213, 6.496], [0.11, 7.91, 3.423], [7.98, 1.573, 3.468], [8.98, 3.283, 7.791], [4.339, 8.367, 4.27], [1.33, 2.492, 4.994]]}}, "run_times": ["melt and quench on the learned potential PET-MAD-S 1.6 (with VASP's single points, to correct its pressure), 6 runs (98 to 101 atoms): 5,950 to 6,920 s each on 4 vCPUs (AMD EPYC).", "r²SCAN+rVV10 relaxation in VASP, 6 runs (98 to 101 atoms): 544 to 2,208 s each on 16 vCPUs (AMD EPYC, Intel Xeon).", "r²SCAN response to a field in VASP, 4 runs (98 to 101 atoms): 1,351 to 2,554 s each on 16 vCPUs (AMD EPYC, Intel Xeon).", "r²SCAN+rVV10 force constants in VASP, 4 runs (98 to 101 atoms): 688 to 863 s each on 16 vCPUs (AMD EPYC).", "r²SCAN+rVV10 elastic constants in VASP, 6 runs (98 to 101 atoms): 892 to 2,229 s each on 16 vCPUs (AMD EPYC, Intel Xeon).", "HSE06 levels in VASP, 4 runs (98 to 101 atoms): 220 to 364 s each on 16 vCPUs (AMD EPYC, Intel Xeon).", "r²SCAN optical spectrum in VASP, 4 runs (98 to 101 atoms): 590 to 895 s each on 16 vCPUs (AMD EPYC)."]}